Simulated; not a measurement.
{"material": "GaN with In on 16.7% of the cation sites, as a (0001) film at -2% biaxial strain", "series": ["GaN with 8 X on cation sites, in a cell of 48 formula units, as a film at -2% strain: the element X changes", "GaN with n In on cation sites, in a cell of 48 formula units, as a film at -2% strain: the number n changes", "GaN with 8 In on cation sites, in a cell of 48 formula units, as a film: the strain changes"], "method": "Plane-wave PAW DFT in our DFT code, with static nuclei, in a neutral periodic cell of 48 formula units, Ga40In8N48. Structures were searched with the learned potential PET-MAD, which also proposed the steps, and relaxed on r²SCAN+rVV10's forces at the k-point (¼, ¼, ¼). Values in r²SCAN, PBEsol and LDA are each relaxed again in that functional, on its own lattice, and HSE06's are single points on the r²SCAN+rVV10 structures. Energies, gaps and charges are taken on four k-points that include Γ, after a search for lower electronic states, which also tries spin in the main method, and in the others if the gap is narrow. A gap is between the last filled and the first empty level there, a defect's included. The smooth cutoff is centred at 570 eV, or 510 eV in HSE06. The film is a bulk cell with no surfaces, whose plane is held at this strain from the same composition's stress-free wurtzite phase (positive is tensile). Its height is free. The cations are in one fixed quasi-random arrangement. Coordinations are Hoppe's effective ones, with their weighted bond lengths. The dopants' and vacancies' sites aren't searched again in the reversed state, so it can differ in energy. Uniform reversal is a climbing elastic band on which the columns of atoms along c are held in step. The atoms are otherwise free. A barrier is its top over the starting state. That top wasn't tested for a second unstable direction, so a lower way may lie beside it. The polarisation is half the charge that a reversal moves along c, by Berry phases. Those phases, and the images' and the reversed state's energies, are at (¼, ¼, ¼). The steepest slope is the field along c at which the band's own path would run downhill throughout. Nothing is relaxed in a field, so it only estimates the intrinsic coercive field. Real films switch by nuclei and moving walls, at lower fields. The free path holds no atoms, and its barrier depends on the cell's size. It was searched with PET-MAD, on which its way between the saddles rests. The other methods have only the saddle that is highest in the main one.", "known_errors": ["The checks against measurements give mean differences, for r²SCAN+rVV10 unless another method is named. Our marks were set beforehand. A value's is in brackets, and changes between compositions or stresses have to be within 50% of their size, with 80% going the right way.", "The polarisation, against the remanent one of AlScN, AlBN, AlYN, AlGdN, GaScN and ZnMgO films: 7% off on 15 values (mark 10%); the changes are 37% off; 6 of 6 go the right way. This met our marks.", "The steepest slope of a uniform reversal's energy against its polarisation, in stress-free cells, against alloy films' coercive fields: 4.0 times as large on 9 values (mark 50%). This missed our marks. In clamped AlScN it's 6 times. Films switch by nuclei and moving walls.", "That slope's relative changes, against those of coercive fields: the changes are 39% off; 12 of 14 go the right way. This met our marks.", "Barriers have no measured values. Other dopants weren't checked, nor the effects of vacancies.", "VASP's r²SCAN+rVV10 differs by 1% on 6 barriers (of 228 meV per formula unit on average).", "In undoped crystals, on 24 barriers (of 409 meV per formula unit on average), the differences from the RPA are 3% for r²SCAN+rVV10, 4% for r²SCAN, 8% for PBEsol, 4% for LDA and 2% for HSE06.", "The free path is searched twice, the second time harder, and the lower sound one is kept. ", "Our DFT code warns that the Berry phases' mesh is coarse, but 2×2×4 k-points changed 7 polarisations by 0.2% at most.", "Another quasi-random arrangement of the dopants changed 12 uniform barriers by 4% on average, and 19 meV per formula unit at most."], "starting_state": {"r²SCAN+rVV10": {"a_A": 3.172, "c_A": 5.319, "c_over_a": 1.677, "mean_u": 0.3715, "least_and_most_buckling_of_a_column_A": [0.53, 0.75], "volume_per_cation_site_A3": 23.17, "by_element": {"Ga": {"coordination": 4.0, "bond_A": 1.934, "bader_charge_e": 1.67}, "In": {"coordination": 4.0, "bond_A": 2.101, "bader_charge_e": 1.57}, "N": {"coordination": 3.9, "bond_A": 1.951, "bader_charge_e": -1.65}}, "mean_stress_in_the_plane_GPa": -8.8}, "gap_eV": {"r²SCAN+rVV10": 1.81, "HSE06": 2.68}}, "uniform_reversal": {"by the layered hexagonal structure": {"motion": "Each buckled layer flattens, and buckles the other way.", "barrier_meV_per_formula_unit": {"r²SCAN+rVV10": 646.5, "r²SCAN": 621.3, "PBEsol": 611.6, "LDA": 648.0, "HSE06": 632.4}, "polarisation_uC_per_cm2": {"r²SCAN+rVV10": 137.4, "r²SCAN": 136.4, "PBEsol": 137.0, "LDA": 140.1}, "steepest_slope_as_a_field_there_and_back_MV_per_cm": {"r²SCAN+rVV10": [52.2, 52.2], "PBEsol": [49.7, 49.9], "LDA": [53.1, 53.4]}, "reversed_state's_energy_meV_per_formula_unit": {"r²SCAN+rVV10": 0.2, "r²SCAN": 0.2, "PBEsol": 0.2, "LDA": 0.2}, "no_field": "In r²SCAN the band takes another way, or is too irregular for one.", "r²SCAN+rVV10": {"anions'_mean_travel_against_the_cations_A": 1.367, "effective_charge_of_an_anion_over_that_travel_e": -2.91, "images": {"charge_switched_uC_per_cm2": [0.0, 1.0, 9.3, 29.4, 60.5, 96.1, 138.8, 179.9, 217.7, 247.7, 266.6, 273.9, 274.8], "energy_meV_per_formula_unit": [0.0, 7.6, 57.5, 200.4, 420.1, 588.8, 648.0, 588.1, 400.7, 185.9, 53.3, 7.9, 0.2], "largest_force_left_eV_per_A": 0.03}}, "top": {"r²SCAN+rVV10": {"a_A": 3.172, "c_A": 5.62, "c_over_a": 1.772, "mean_u": 0.5019, "least_and_most_buckling_of_a_column_A": [-0.01, -0.01], "volume_per_cation_site_A3": 24.48, "by_element": {"Ga": {"coordination": 3.1, "bond_A": 1.837, "bader_charge_e": 1.65}, "In": {"coordination": 3.6, "bond_A": 2.067, "bader_charge_e": 1.63}, "N": {"coordination": 3.0, "bond_A": 1.855, "bader_charge_e": -1.65}}, "mean_stress_in_the_plane_GPa": -19.9}, "gap_eV": {"r²SCAN+rVV10": 1.89, "HSE06": 2.73}}}}, "lowest_free_path_found": {"search": "PET-MAD relaxed 10 paths, towards 1 reversed state. The one that was kept, by its r²SCAN+rVV10 top, began as the route by the layered hexagonal structure, taken by single columns. It has 20 high summits in PET-MAD, of which r²SCAN+rVV10 refined 1.", "barrier_meV_per_formula_unit": {"r²SCAN+rVV10": 128.9, "r²SCAN": 121.5, "PBEsol": 120.1, "LDA": 129.1, "HSE06": 119.2}, "r²SCAN+rVV10": {"barrier_eV_per_cell": 6.19, "barrier_over_the_lowest_uniform_one": 0.2, "columns_at_the_top": {"under a fifth of the way": 13, "on their way": 1, "over four fifths of the way": 10}}, "top": {"r²SCAN+rVV10": {"a_A": 3.172, "c_A": 5.438, "c_over_a": 1.714, "mean_u": 0.4829, "least_and_most_buckling_of_a_column_A": [-0.79, 0.77], "volume_per_cation_site_A3": 23.68, "by_element": {"Ga": {"coordination": 3.9, "bond_A": 1.926, "bader_charge_e": 1.67}, "In": {"coordination": 3.9, "bond_A": 2.097, "bader_charge_e": 1.58}, "N": {"coordination": 3.8, "bond_A": 1.943, "bader_charge_e": -1.66}}, "mean_stress_in_the_plane_GPa": -10.3}, "gap_eV": {"r²SCAN+rVV10": 1.84, "HSE06": 2.71}}}, "changes": {"from": "GaN with In on 16.7% of the cation sites, as a (0001) film at 0% biaxial strain", "the barrier to uniform reversal by the layered hexagonal structure, in meV per formula unit": {"r²SCAN+rVV10": 94.2, "r²SCAN": 79.2, "PBEsol": 84.5, "LDA": 93.5, "HSE06": 81.0, "methods_agree_on_the_sign": "yes"}, "the barrier on the lowest free path found, in meV per formula unit": {"r²SCAN+rVV10": 9.2, "r²SCAN": 8.4, "PBEsol": 8.3, "LDA": 9.3, "HSE06": 7.7, "methods_agree_on_the_sign": "yes"}, "the polarisation that reverses by the layered hexagonal structure, in μC/cm²": {"r²SCAN+rVV10": 8.6, "r²SCAN": 8.3, "PBEsol": 8.4, "LDA": 8.8, "methods_agree_on_the_sign": "yes"}}, "r²SCAN+rVV10_structure_at_the_top_by_the_layered_hexagonal_structure": {"cell_A": [[9.515, 0.0, 0.0], [0.0, 10.987, 0.0], [0.0, 0.0, 11.24]], "fractional_positions": {"Ga": "0.0064 0.9993 0.9963; 0.1721 0.2503 0.0084; 0.0016 0.1622 0.2205; 0.1686 0.4111 0.2549; 0.9918 0.9974 0.4519; 0.1585 0.2442 0.4553; 0.9959 0.1729 0.7305; 0.1568 0.4112 0.6912; 0.0082 0.4993 0.9734; 0.1603 0.7513 0.9424; 0.0063 0.6724 0.2239; 0.1725 0.9157 0.2131; 0.9938 0.5013 0.4476; 0.1604 0.7548 0.4692; 0.9962 0.6706 0.6853; 0.1566 0.9264 0.7376; 0.3301 0.0064 0.9674; 0.4966 0.2512 0.9541; 0.3339 0.1638 0.2610; 0.4951 0.4010 0.2178; 0.5059 0.2468 0.5000; 0.3238 0.1664 0.7072; 0.3297 0.4953 0.9587; 0.4995 0.7510 0.9536; 0.4941 0.9247 0.2092; 0.5071 0.7532 0.4640; 0.5010 0.9221 0.7416; 0.8391 0.2535 0.9831; 0.6631 0.1604 0.2278; 0.6727 0.9960 0.4740; 0.8304 0.2476 0.4510; 0.6756 0.1632 0.7109; 0.8392 0.4207 0.7159; 0.6682 0.4986 0.9588; 0.8410 0.7435 0.9745; 0.8338 0.9155 0.2113; 0.6714 0.4996 0.4602; 0.8312 0.7504 0.4352; 0.6809 0.6746 0.7241; 0.8362 0.9171 0.7164", "In": "0.3337 0.9913 0.4957; 0.5074 0.4194 0.7187; 0.3264 0.6571 0.1862; 0.3395 0.5026 0.4699; 0.3303 0.6733 0.7222; 0.6736 0.0013 0.9654; 0.8314 0.4175 0.2075; 0.6611 0.6663 0.1910", "N": "0.0069 0.9970 0.2078; 0.1693 0.2460 0.2221; 0.9960 0.1615 0.4556; 0.1540 0.4086 0.4501; 0.9901 0.0091 0.7423; 0.1647 0.2530 0.7434; 0.0022 0.1678 0.9973; 0.1702 0.4167 0.9982; 0.0132 0.5092 0.2425; 0.1521 0.7595 0.1674; 0.9988 0.6674 0.4706; 0.1409 0.9131 0.5052; 0.9984 0.5026 0.6805; 0.1454 0.7590 0.7462; 0.9978 0.6593 0.9406; 0.1679 0.9220 0.9474; 0.3315 0.9950 0.2607; 0.5027 0.2426 0.2560; 0.3325 0.1770 0.4673; 0.5227 0.4133 0.5083; 0.3287 0.9991 0.7040; 0.4993 0.2327 0.7000; 0.3407 0.1675 0.0029; 0.4943 0.4166 0.9296; 0.3406 0.4879 0.2563; 0.4900 0.7702 0.1622; 0.3327 0.6891 0.4516; 0.5229 0.9068 0.5198; 0.3181 0.4969 0.6746; 0.5171 0.7522 0.7574; 0.3292 0.6615 0.9586; 0.4850 0.9189 0.9328; 0.6628 0.9993 0.1929; 0.8316 0.2349 0.2407; 0.6708 0.1596 0.4883; 0.8298 0.4149 0.4369; 0.6754 0.0002 0.7481; 0.8353 0.2570 0.6953; 0.6708 0.1858 0.9524; 0.8418 0.4190 0.9883; 0.6405 0.4849 0.1584; 0.8407 0.7494 0.2446; 0.6626 0.6622 0.4372; 0.8279 0.9191 0.4194; 0.6895 0.5124 0.7625; 0.8315 0.7590 0.6671; 0.6705 0.6692 0.9795; 0.8486 0.9042 0.0102"}}, "run_times": ["one route's r²SCAN+rVV10 relaxations and elastic bands in our DFT code, with starts and steps from PET-MAD (96 atoms): 2,050 s on 8 vCPUs (AMD EPYC 9755).", "a search for paths with PET-MAD, and its r²SCAN+rVV10 saddles in our DFT code, 2 runs (96 atoms): 2,668 to 6,328 s each on 16 vCPUs (AMD EPYC 9755, Intel Xeon Platinum 8488C).", "r²SCAN+rVV10 single points in our DFT code, with a search for lower electronic states and Bader charges (96 atoms): 433 s on 8 vCPUs (AMD EPYC 9755).", "the phases, bands and saddle relaxed again in r²SCAN, in our DFT code, with steps from PET-MAD (96 atoms): 1,097 s on 8 vCPUs (AMD EPYC 9755).", "r²SCAN single points in our DFT code, with a search for lower electronic states (96 atoms): 97 s on 8 vCPUs (AMD EPYC 9755).", "the phases, bands and saddle relaxed again in PBEsol, in our DFT code, with steps from PET-MAD (96 atoms): 417 s on 8 vCPUs (AMD EPYC 9755).", "PBEsol single points in our DFT code, with a search for lower electronic states (96 atoms): 92 s on 8 vCPUs (AMD EPYC 9755).", "the phases, bands and saddle relaxed again in LDA, in our DFT code, with steps from PET-MAD (96 atoms): 520 s on 8 vCPUs (AMD EPYC 9755).", "LDA single points in our DFT code, with a search for lower electronic states (96 atoms): 85 s on 8 vCPUs (AMD EPYC 9755).", "HSE06 single points in our DFT code, with a search for lower electronic states (96 atoms): 30 s on one H100.", "r²SCAN+rVV10 single points in our DFT code, with a search for lower electronic states and Berry phases (96 atoms): 233 s on 8 vCPUs (AMD EPYC 9755).", "r²SCAN single points in our DFT code, with a search for lower electronic states and Berry phases (96 atoms): 180 s on 8 vCPUs (AMD EPYC 9755).", "PBEsol single points in our DFT code, with a search for lower electronic states and Berry phases (96 atoms): 213 s on 8 vCPUs (AMD EPYC 9755).", "LDA single points in our DFT code, with a search for lower electronic states and Berry phases (96 atoms): 178 s on 8 vCPUs (AMD EPYC 9755)."]}